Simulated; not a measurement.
{"formula": "Ba2MgPuS5", "space_group": "Cmc2_1", "property": "effective masses", "method": {"name": "r²SCAN+rVV10 without spin–orbit coupling or phonons, as the bare bands' conductivity masses, averaged over each edge's carriers at 300 K", "program": "The DFT code and BoltzTraP2 26.3.1", "known_error": "We have no test on magnets or on bands as narrow as its electrons', whose masses depend strongly on the functional, and whose real carriers often hop as small polarons."}, "notes": ["A carrier's mass is the harmonic mean over directions.", "The distance to the next band is the least at one k-point, among the states within 0.1 eV of the edge.", "A density-of-states mass is that of one band with both spins which would hold as many carriers.", "The moments are held in their order, which a real crystal may have lost at 300 K. Another order, even of nearly the same energy, can halve or double a heavy mass.", "In reality an actinide's 5f bands are much changed by spin–orbit coupling and by correlation, which are left out, so the figures for any edge that is made of them are only a rough guide.", "Coordinates of k are in the reciprocal axes of the conventional cell.", "The remaining notes are on the crystal's structure and ground state.", "A partly filled 5f shell has several states in r²SCAN, and a calculation can end in one that is up to 0.1 eV per atom above the lowest, with another gap and another ranking of the magnetic orders.", "r²SCAN puts the filled 5f levels of plutonium too high and the empty ones too low, so the real gap may be much wider than r²SCAN's.", "With spin–orbit coupling a gap in r²SCAN+rVV10 is usually too narrow, so it needn't be nearer the real one than the gap without.", "r²SCAN+rVV10 can choose the wrong magnetic order, or give one to a crystal that really has none."], "caution": "Some of these results are doubtful; see the notes after them.", "structure": {"cell": {"a": 4.192, "b": 17.63, "c": 12.811}, "sites": [["Ba", "4a", 0, 0.1067, 0], ["Ba", "4a", 0, 0.1281, 0.3756], ["Mg", "4a", 0, 0.4516, 0.2383], ["Pu", "4a", 0, 0.2087, 0.6694], ["S", "4a", 0, 0.0564, 0.6405], ["S", "4a", 0, 0.2852, 0.0336], ["S", "4a", 0, 0.3105, 0.3062], ["S", "4a", 0, 0.3569, 0.6843], ["S", "4a", 0, 0.4964, 0.9087]], "relaxed_in": "r²SCAN+rVV10", "starting_structure": "a calculated one from the Alexandria database"}, "values": {"electron_mass_mₑ": 11, "electron_masses_by_direction_mₑ": {"along a": 5.4, "along b": 14, "along c": 40}, "electron_density_of_states_mass_mₑ": 7.2, "effective_density_of_conduction_states_at_300_K_per_cm3": 4.8e+20, "conduction_bottom_at": "zone-boundary point k = (0.5, 0.5, 0)", "distance_to_the_next_conduction_band_of_its_spin_eV": 0.0, "distance_to_the_conduction_bottom_of_the_other_spin_eV": 1.33, "hole_mass_mₑ": 2.4, "hole_masses_by_direction_mₑ": {"along b": 1.1, "along a": 5.7, "along c": 5.8}, "hole_density_of_states_mass_mₑ": 1.8, "effective_density_of_valence_states_at_300_K_per_cm3": 6.3e+19, "valence_top_at": "Γ", "distance_to_the_next_valence_band_of_its_spin_eV": 0.0, "distance_to_the_valence_top_of_the_other_spin_eV": 0.36}, "ground_state": {"method": "r²SCAN+rVV10", "program": "dft", "energy_above_hull_meV_per_atom": 18, "magnetic_order": "ferromagnetic", "kind_of_order_is_decided_in_this_method": false}, "notes_on_the_results": {"notes": ["The gap of these bands, 0.65 eV, is well under HSE06's, 1.61, so their edges may be other states than the real ones, or have other shapes.", "The remaining notes are on the crystal's structure and ground state.", "The ground state's moments on plutonium are the spins alone, without the orbital moments that spin–orbit coupling brings. The real moments on plutonium, and their order, may be quite different, or they may vanish.", "The magnetic order is undecided, since the lowest states are too close to rank with confidence.", "The gap depends on the order: in r²SCAN+rVV10 and on the same k-points, another state, with opposed spins and no net moment, has a gap that is 0.07 eV wider."]}, "run_times": {"this_property": ["r²SCAN+rVV10 single point with band energies, 5 runs (18 atoms, 120 k-points, spin-polarised): from 2.6 min (bands at 28 k-points) to 5.0 min (bands at 320 k-points) on 16 vCPUs (Intel Xeon), summing to 20 min.", "BoltzTraP2, band interpolation and Boltzmann transport (18 atoms, 14 bands, 369 irreducible k-points): 6 s on 4 vCPUs (Intel Xeon).", "Together these used 5.3 vCPU-hours."]}}